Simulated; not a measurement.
{"series": "Mo through openings in monolayer 1T-SnS₂", "what_changes": "the opening", "about": "These values are gathered from the members' own records, and the series may have further members that aren't given here. A pair of members is compared in the methods that have both. The methods disagree on it if two put it in opposite orders, each by more than any stated margin, and it's otherwise too close to tell if one is within that margin. Signs are counted likewise. A percentage is null where the mean size is within the margin. Agreement between methods doesn't show that they're right.", "quantities": [{"quantity": "the barrier for one neutral atom to pass through, from where it lands on the upper face (0 where it falls into the opening; a low one can hide a deep trap, as it leaves out the energy to get away), in eV", "methods_and_checks": ["Plane-wave PAW DFT in our DFT code, on a neutral, free-standing sheet. r²SCAN+rVV10 (in TaS₂ and NbS₂, rev-vdW-DF2) relaxed the minima and paths, which the learned potential PET-MAD-S 1.6 proposed, and the other functionals are single points at its structures. The barriers are unchecked, as we found no measured one for a metal's passage through a known opening. Against related measurements, mostly on supported sheets or bulk crystals, r²SCAN+rVV10 missed two of our marks. Taking a top under the free atom's energy plus 0.3 eV as passable, it gave 4 of 5 reported outcomes (3 of them inferred with DFT's help), but not the only one that was blocked, Au at bilayer silica. For K on graphene it gave a binding 46% (0.46 eV) stronger, and a height just over 7% lower, than those on graphite, against marks of 25% and 7%. It met our marks on 6 bond lengths in graphene's holes (1.2% off on average; 4 are EXAFS fits of N-doped carbon powders) and on adatoms' sites and magnetism (5 of 6 right, but not Co's site). The search can miss a lower path or minimum. A second one, with other random starts and twice the effort, moved 5 of 58 random cases' barriers by over 0.1 eV: one down by 0.4 eV (53%), and four up by 8 to 14%. Another learned potential led DFT to a barrier over 0.1 eV lower in 2 of 27 (by 4 to 5%), and to such a deeper minimum in 1 of 28 (by 7% of its binding). Cells about twice as large moved 10 barriers by 0.05 eV on average (1.5% of their mean, but 45% of the smallest), and their binding energies by up to 7%, though the cases that depend most on the k-mesh weren't among them. In 4 cases VASP, on the same structures, differed by up to 0.02 eV in the barrier (at most 8%) and up to 0.13 eV in the binding energy (29% of that one)."], "members": [{"member": "no defect", "note": "A trap lies on the path, out of which the atom has to climb about 3.0 eV in r²SCAN+rVV10, more than the barrier from above. In r²SCAN+rVV10 the cell's moment is 4 μB at the upper landing and 0 at the top, so the barrier assumes that the spin changes freely on the way.", "r²SCAN+rVV10": 1.5, "HSE06+rVV10": 1.25, "rev-vdW-DF2": 0.98, "RPBE": 1.13}, {"member": "one S vacancy in the upper face", "note": "A trap lies on the path, out of which the atom has to climb about 1.9 eV in r²SCAN+rVV10, more than the barrier from above. On the way from below the atom meets a trap, out of which it has to climb about 2.5 eV in r²SCAN+rVV10, more than the barrier from that side. The finer k-mesh moved r²SCAN+rVV10's binding energy from 6.13 to 5.80 eV, so it probably depends on the cell's size too.", "r²SCAN+rVV10": 0.7, "HSE06+rVV10": 0.6, "rev-vdW-DF2": 1.09, "RPBE": 1.14}, {"member": "two S vacancies, one in each face and as close as they can be", "r²SCAN+rVV10": 1.75, "HSE06+rVV10": 2.09, "rev-vdW-DF2": 1.29, "RPBE": 1.21}], "agreement": {"margin": 0.1, "all methods": {"on_each_member's_sign": {"agree": 3, "disagree": 0}, "on_each_pair's_order": {"agree": 0, "disagree": 1, "too_close_to_tell": 2}}, "HSE06+rVV10 against r²SCAN+rVV10": {"on_each_member's_sign": {"agree": 3, "disagree": 0}, "on_each_pair's_order": {"agree": 3, "disagree": 0}, "mean_difference": -0.00333, "mean_absolute_difference_as_percent_of_the_mean_size": 17.5, "mean_absolute_difference_in_changes_between_members_as_percent_of_their_mean_size": 56.2}, "rev-vdW-DF2 against r²SCAN+rVV10": {"on_each_member's_sign": {"agree": 3, "disagree": 0}, "on_each_pair's_order": {"agree": 2, "disagree": 1}, "mean_difference": -0.197, "mean_absolute_difference_as_percent_of_the_mean_size": 34.7, "mean_absolute_difference_in_changes_between_members_as_percent_of_their_mean_size": 86.7}, "RPBE against r²SCAN+rVV10": {"on_each_member's_sign": {"agree": 3, "disagree": 0}, "on_each_pair's_order": {"agree": 0, "disagree": 0, "too_close_to_tell": 3}, "mean_difference": -0.157, "mean_absolute_difference_as_percent_of_the_mean_size": 34.2, "mean_absolute_difference_in_changes_between_members_as_percent_of_their_mean_size": 93.3}}}, {"quantity": "the atom's binding energy in the deepest minimum that was found at the opening with the sheet's atoms in their places, from the free atom (positive where it binds), in eV", "methods_and_checks": ["Plane-wave PAW DFT in our DFT code, on a neutral, free-standing sheet. r²SCAN+rVV10 (in TaS₂ and NbS₂, rev-vdW-DF2) relaxed the minima and paths, which the learned potential PET-MAD-S 1.6 proposed, and the other functionals are single points at its structures. The barriers are unchecked, as we found no measured one for a metal's passage through a known opening. Against related measurements, mostly on supported sheets or bulk crystals, r²SCAN+rVV10 missed two of our marks. Taking a top under the free atom's energy plus 0.3 eV as passable, it gave 4 of 5 reported outcomes (3 of them inferred with DFT's help), but not the only one that was blocked, Au at bilayer silica. For K on graphene it gave a binding 46% (0.46 eV) stronger, and a height just over 7% lower, than those on graphite, against marks of 25% and 7%. It met our marks on 6 bond lengths in graphene's holes (1.2% off on average; 4 are EXAFS fits of N-doped carbon powders) and on adatoms' sites and magnetism (5 of 6 right, but not Co's site). The search can miss a lower path or minimum. A second one, with other random starts and twice the effort, moved 5 of 58 random cases' barriers by over 0.1 eV: one down by 0.4 eV (53%), and four up by 8 to 14%. Another learned potential led DFT to a barrier over 0.1 eV lower in 2 of 27 (by 4 to 5%), and to such a deeper minimum in 1 of 28 (by 7% of its binding). Cells about twice as large moved 10 barriers by 0.05 eV on average (1.5% of their mean, but 45% of the smallest), and their binding energies by up to 7%, though the cases that depend most on the k-mesh weren't among them. In 4 cases VASP, on the same structures, differed by up to 0.02 eV in the barrier (at most 8%) and up to 0.13 eV in the binding energy (29% of that one)."], "members": [{"member": "no defect", "note": "In r²SCAN+rVV10 a minimum with an atom of the sheet out of its place lies 1.9 eV deeper.", "r²SCAN+rVV10": 4.35, "HSE06+rVV10": 4.14, "rev-vdW-DF2": 5.68, "RPBE": 4.63}, {"member": "one S vacancy in the upper face", "note": "The finer k-mesh moved r²SCAN+rVV10's binding energy from 6.13 to 5.80 eV, so it probably depends on the cell's size too.", "r²SCAN+rVV10": 5.8, "HSE06+rVV10": 5.51, "rev-vdW-DF2": 6.96, "RPBE": 5.78}, {"member": "two S vacancies, one in each face and as close as they can be", "note": "In r²SCAN+rVV10 a minimum with an atom of the sheet out of its place lies 0.2 eV deeper.", "r²SCAN+rVV10": 5.07, "HSE06+rVV10": 5.09, "rev-vdW-DF2": 5.62, "RPBE": 4.5}], "agreement": {"margin": 0.1, "all methods": {"on_each_member's_sign": {"agree": 3, "disagree": 0}, "on_each_pair's_order": {"agree": 2, "disagree": 1}}, "HSE06+rVV10 against r²SCAN+rVV10": {"on_each_member's_sign": {"agree": 3, "disagree": 0}, "on_each_pair's_order": {"agree": 3, "disagree": 0}, "mean_difference": -0.16, "mean_absolute_difference_as_percent_of_the_mean_size": 3.4, "mean_absolute_difference_in_changes_between_members_as_percent_of_their_mean_size": 21.4}, "rev-vdW-DF2 against r²SCAN+rVV10": {"on_each_member's_sign": {"agree": 3, "disagree": 0}, "on_each_pair's_order": {"agree": 2, "disagree": 0, "too_close_to_tell": 1}, "mean_difference": 1.01, "mean_absolute_difference_as_percent_of_the_mean_size": 20.0, "mean_absolute_difference_in_changes_between_members_as_percent_of_their_mean_size": 53.8}, "RPBE against r²SCAN+rVV10": {"on_each_member's_sign": {"agree": 3, "disagree": 0}, "on_each_pair's_order": {"agree": 2, "disagree": 1}, "mean_difference": -0.103, "mean_absolute_difference_as_percent_of_the_mean_size": 5.7, "mean_absolute_difference_in_changes_between_members_as_percent_of_their_mean_size": 58.6}}}]}